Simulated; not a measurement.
{"formula": "PtSe2", "space_group": "R-3m", "property": "Seebeck coefficient against doping and temperature", "of": {"carriers": "electrons"}, "method": {"name": "Boltzmann equation at a constant relaxation time, on r²SCAN's bands with spin–orbit coupling and without rVV10", "program": "The DFT code and BoltzTraP2 26.3.1", "known_error": "In our tests on 18 doped crystals with gaps under 1 eV in r²SCAN, it missed 76 measured coefficients by 24 μV/K in the median, and nine in ten by under 100. Our checks add no k-points between the lines that a note describes, so a value can occasionally be off by several times what they show, above all where many bands cross near an edge, as in a supercell."}, "notes": ["The undoped values hang on the gap, and the coefficient above all on the assumption that electrons and holes have the same relaxation time.", "Each mass is that of one parabolic band with as many electrons and the same conductivity or Seebeck coefficient. Those are of the electrons alone, and count the undoped crystal's own among them.", "The values without an axis are for grains of all orientations side by side.", "While one sign of carrier conducts, the coefficient depends on how the relaxation time changes with energy, and not on its length. The second set of values has scattering in proportion to the density of states, which in doped crystals missed measurements by more, nearly always falling short, and sometimes had the wrong sign.", "Doping only moves the Fermi level in the static crystal's bands, which is crude at 10²¹ per cm³. Phonon drag and polarons are left out, and whether the crystal can be so doped or so heated isn't calculated."], "caution": "Some of these results are doubtful; see the notes after them.", "values": {"net_doping_per_cm3": [1e+18, 1e+19, 1e+20, 1e+21], "seebeck_coefficient_microvolt_per_K": {"300 K": [-370, -373, -193, -63], "600 K": [-160, -209, -265, -118], "900 K": [-132, -144, -219, -154]}, "seebeck_coefficient_with_scattering_by_density_of_states_microvolt_per_K": {"300 K": [-252, -304, -139, -28], "600 K": [-28, -77, -190, -66], "900 K": [-5, -16, -103, -98]}, "seebeck_coefficient_by_axis_microvolt_per_K": {"a": {"300 K": [-433, -376, -194, -64], "600 K": [-189, -234, -270, -120], "900 K": [-136, -149, -225, -158]}, "c": {"300 K": [-274, -366, -190, -60], "600 K": [-114, -166, -255, -112], "900 K": [-124, -136, -207, -146]}}, "conductivity_over_relaxation_time_1e18_per_ohm_m_s": {"300 K": [0.15, 0.8, 7.6, 63], "600 K": [2.2, 2.4, 7.2, 59], "900 K": [7.0, 7.2, 9.8, 55]}, "conductivity_over_relaxation_time_by_axis_1e18_per_ohm_m_s": {"a": {"300 K": [0.14, 0.78, 7.4, 62], "600 K": [2.0, 2.2, 7.1, 59], "900 K": [6.8, 7.0, 9.7, 56]}, "c": {"300 K": [0.18, 0.86, 8.1, 63], "600 K": [2.5, 2.7, 7.4, 58], "900 K": [7.4, 7.5, 10, 53]}}, "undoped_seebeck_coefficient_microvolt_per_K": {"300 K": -231, "600 K": -154, "900 K": -130}, "undoped_seebeck_coefficient_with_scattering_by_density_of_states_microvolt_per_K": {"300 K": -94, "600 K": -22, "900 K": -4}, "undoped_seebeck_coefficient_by_axis_microvolt_per_K": {"a": {"300 K": -344, "600 K": -183, "900 K": -134}, "c": {"300 K": -89, "600 K": -108, "900 K": -123}}, "undoped_conductivity_over_relaxation_time_1e18_per_ohm_m_s": {"300 K": 0.12, "600 K": 2.2, "900 K": 7.0}, "undoped_conductivity_over_relaxation_time_by_axis_1e18_per_ohm_m_s": {"a": {"300 K": 0.097, "600 K": 2.0, "900 K": 6.8}, "c": {"300 K": 0.15, "600 K": 2.5, "900 K": 7.3}}, "undoped_carriers_of_each_sign_per_cm3": {"300 K": 1e+18, "600 K": 2.1e+19, "900 K": 7.5e+19}, "fermi_level_above_the_conduction_band_bottom_eV": {"300 K": [-0.09, -0.04, 0.03, 0.17], "600 K": [-0.11, -0.1, -0.02, 0.15], "900 K": [-0.13, -0.12, -0.07, 0.12]}, "conductivity_mass_in_electron_masses": {"300 K": [0.35, 0.36, 0.37, 0.45], "600 K": [0.41, 0.41, 0.42, 0.48], "900 K": [0.46, 0.46, 0.47, 0.52]}, "seebeck_mass_in_electron_masses": {"300 K": [1.9, 1.9, 1.9, 2.1], "600 K": [2.0, 2.0, 2.1, 2.2], "900 K": [2.1, 2.1, 2.1, 2.1]}, "highest_power_factor_over_relaxation_time_1e10_W_per_m_K2_s": {"300 K": 31, "600 K": 83, "900 K": 130}, "doping_at_that_power_factor_per_cm3": {"300 K": 2e+20, "600 K": 7e+20, "900 K": 1e+21}, "seebeck_coefficient_at_that_power_factor_microvolt_per_K": {"300 K": -137, "600 K": -138, "900 K": -154}, "gap_of_these_bands_eV": 0.2}, "structure": {"cell": {"a": 3.708, "c": 33.216}, "sites": [["Pt", "6c", 0, 0, 0.0804], ["Se", "6c", 0, 0, 0.2132], ["Se", "6c", 0, 0, 0.3745]], "relaxed_in": "r²SCAN+rVV10", "starting_structure": "a calculated one from the Open Quantum Materials Database"}, "ground_state": {"method": "r²SCAN+rVV10", "program": "dft", "energy_above_hull_meV_per_atom": 5, "magnetic_order": "none"}, "notes_on_the_results": {"notes": ["The undoped crystal's own electrons and holes change the coefficient by 10 μV/K or more up to 10¹⁸ per cm³ at 300 K, up to 10²⁰ at 600 K and up to 10²⁰ at 900 K, and the second set's often at heavier doping and lower temperature too. Those values hang on the gap, and on giving electrons and holes the same relaxation time. r²SCAN usually makes a gap too narrow. HSE06 gives these bands a gap of 0.46 eV.", "The bands have a gap of 0.20 eV, against a gap of 0.20 eV without spin–orbit coupling.", "Within 0.3 eV of their bottom, the conduction bands have minima at a point near k = (0, 0.27, 1.16) (6 valleys) and at a point near k = (0.27, 0.27, 0) (6 valleys, 0.01 eV higher). Here k is in the reciprocal axes of the conventional cell. Valleys with a barrier of under 15 meV between them count as one. Where two bands cross, the interpolation can make the crossing look like a valley.", "The sums count the calculated bands' states within 1.2 eV of the band edges, with BoltzTraP2's limit on the Fermi function's argument (fd._FD_XMAX) set to 60. For the second set, our script finds the mean squared velocity at each energy in bins of 0.005 meV, on up to eight randomly shifted k-meshes.", "BoltzTraP2 interpolated the bands from 1,224 k-points that symmetry leaves distinct, and misses further points near the edges by about 1 meV. The crystal's lattice planes lie up to 11.1 Å apart, so each k-point near a band edge was put on a line of 12 across the zone, at right angles to those planes. As a check, the sums were repeated with lines of half as many, and with a Fourier series that is smoother from one line to the next, and on a coarser mesh of the interpolated bands, each time with other random shifts. That changes the given tables of Seebeck coefficients and conductivities by 1% or less, with a coefficient's size taken as at least 86 μV/K and at most 500.", "The highest power factor is sought among the dopings of 10¹⁷ to 10²¹ per cm³ that give the coefficient the carriers' own sign, and leave the Fermi level within 0.5 eV of the gap. At 900 K it is still rising at one of those limits.", "The remaining notes are on the crystal's structure and ground state.", "The crystal lies 5 meV per atom above another structure of this formula, a measured one (COD 1539198) in space group P-3m1.", "In r²SCAN+rVV10, a gap as narrow as this crystal's is often half the real one, or less."]}, "run_times": {"this_property": ["r²SCAN single point, 2 runs (6 atoms): 5 s (100 k-points) and 7 s (432 k-points) on 4 vCPUs (AMD EPYC).", "r²SCAN single point with band energies, 4 runs (6 atoms, 196 k-points): from 6 s (bands at 24 k-points) to 10 s (bands at 111 k-points) on 4 vCPUs (AMD EPYC), summing to 29 s.", "r²SCAN+SOC single point with band energies, 3 runs (6 atoms, 169 k-points): from 10 s (bands at 49 k-points) to 28 s (bands at 262 k-points) on 16 vCPUs (AMD EPYC), summing to 62 s.", "r²SCAN+SOC single point with band energies, 3 runs (6 atoms, 169 k-points): from 1.8 min (bands at 238 k-points) to 2.3 min (bands at 237 k-points) on 4 vCPUs (Intel Xeon), summing to 6.2 min.", "BoltzTraP2, band interpolation and Boltzmann transport, 4 runs (6 atoms, 7 bands): from 15 s to 45 s (both of those: 1,224 irreducible k-points) on 4 vCPUs (AMD EPYC), summing to 96 s.", "BoltzTraP2, band interpolation and search for valleys (6 atoms, 7 bands, 517 irreducible k-points): 4 s on 4 vCPUs (AMD EPYC).", "Together these used 51 vCPU-minutes."]}}